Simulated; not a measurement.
{"subject": "Segregation of Nb to the coincidence interface of Cu(111) with N-terminated WC-type TaN(0001)", "series": ["Guests at the coincidence interface of Cu(111) with N-terminated WC-type TaN(0001), in which the guest changes", "Nb at the interfaces of Cu (fcc), in which the other material or the faces that meet changes"], "method": "Plane-wave PAW r²SCAN, at a cutoff of 510 eV, with no spin–orbit coupling, zero-point energy or entropy. The periodic cell has 147 sites and one guest for every 0.66 nm² of the interface, 8.8 Å from its images. Its size is fixed, and its second interface, whose atoms are held, is 14.0 Å away across the Cu. The learned potential PET-MAD proposed forms at the interface from 19 starts. r²SCAN relaxed 3 of those forms, mostly the likeliest to be lowest. The perfect crystal, in a cell of 108 sites, was searched likewise. The starts had the guest both on sites and in holes, and an atom that it replaces goes to the perfect crystal. A guest beside a vacancy wasn't tried, and a large one may lie lower there. Nor was it tried on the sites of the TaN or inside that, where it may lie lower. Relaxations ran to 0.015 eV/Å, looser than the program's default, on 6 k-points with a Gaussian smearing of 0.25 eV. Each energy is a single point on 35 k-points, at a smearing of 0.15 eV, with a search for lower electronic states, extrapolated to no smearing. In those the program solves a few k-points and interpolates to the rest, which isn't its default, and the search's trials take a coarser mesh. The other cells' meshes are about as dense. The other methods are such single points on r²SCAN's lowest structures, scaled to their own volume of Cu: PBEsol (480 eV, lengths × 0.9964) and RPBE (480 eV, lengths × 1.0269). Neighbours are an element's atoms up to 1.25 times as far as its nearest. A segregation energy is a form's energy less that of the guest's lowest form in the perfect crystal, so a negative one means that the interface binds it. Whether the guest would dissolve or precipitate isn't tested.", "known_errors": "In our tests on 6 cases at interfaces, twice the area moved the lowest segregation energy by 0.04 eV on average (8% of the mean size, and at most 0.11 eV), and the change in the work of separation by 0.07 eV on average (8% of the mean size, and at most 0.18 eV). Harder searches on other potentials found a form over 0.05 eV lower, in the bulk or at the interface, in none of 20 random cases, and on the faces in 4 of 20. None of those tests had a compound wire or SiO2. ", "lab_check": "Too few measurements could be compared to pass or fail our segregation energies at interfaces. Against the only one, a loosely measured enthalpy at Al's interface with Al₂O₃, r²SCAN bound the guest too weakly, by 57% of the measured size.", "clean_interface": {"method": "r²SCAN", "surface_cells_of_wire_and_partner": [4, 3], "angle_between_their_shortest_lattice_vectors_deg": 30.0, "wire_strain_percent": 0, "partner_principal_strains_percent": [-0.6, -0.6], "wire_thickness_A": 14.0, "partner_thickness_A": 9.9, "wire_atoms_in_a_full_layer": 12, "wire_atoms_added_at_the_interface": 0, "wires_outer_layers": [{"atoms": 12, "spacing_from_the_partners_first_layer_A": 1.65}], "pairs_across_the_interface": {"Cu-N": {"shortest_A": 1.88, "within_2.44_A": {"pairs_per_nm2": 31.6, "mean_A": 2.1}}, "Cu-Ta": {"shortest_A": 2.92, "within_3.62_A": {"pairs_per_nm2": 40.6, "mean_A": 3.34}}}, "work_of_parting_one_layer_within_the_wire_J_m2": 3.32, "found_by": "learned potentials' searches over translations and the number of the wire's atoms, with the lowest forms relaxed in r²SCAN. The orientation and termination were chosen, and the interface was kept sharp."}, "doubts": ["Some of these results are doubtful; see the notes after them."], "in_the_perfect_crystal": [{"form": "in place of Cu", "r²SCAN": {"site_without_the_guest": {"neighbours": "12 Cu at a mean 2.53 Å", "Voronoi_volume_A3": 11.4}, "guest_to_neighbours_A": {"Cu": [2.59, 2.59, 2.59, 2.59, 2.6, 2.6, 2.6, 2.6, 2.6, 2.6, 2.6, 2.6]}, "guest_Voronoi_volume_A3": 12.4, "largest_move_of_the_host_A": 0.07, "guest_Bader_charge_e": 1.1}}], "at_the_interface": [{"form": "in place of Cu, 0.3 Å from the plane", "such_places_per_nm2": 13.55, "r²SCAN": {"site_without_the_guest": {"neighbours": "2 N at a mean 2.13 Å, 9 Cu at a mean 2.54 Å and 3 Ta at a mean 3.39 Å", "Voronoi_volume_A3": 10.9}, "guest_off_that_site_A": 0.83, "guest_to_neighbours_A": {"N": [1.99, 2.0, 2.09], "Cu": [2.58, 2.67, 2.7, 2.7, 2.71, 2.82, 2.87, 2.94, 3.05]}, "guest_Voronoi_volume_A3": 11.2, "largest_move_of_the_host_A": 0.65, "guest_Bader_charge_e": 1.79, "segregation_energy_eV": -2.95}}, {"form": "in place of Cu, 1.0 Å from the plane (the tightest site)", "such_places_per_nm2": 4.52, "r²SCAN": {"site_without_the_guest": {"neighbours": "1 N at a mean 1.88 Å and 9 Cu at a mean 2.50 Å", "Voronoi_volume_A3": 10.5}, "guest_to_neighbours_A": {"N": [1.88], "Cu": [2.56, 2.56, 2.56, 2.56, 2.57, 2.57, 2.62, 2.62, 2.63]}, "guest_Voronoi_volume_A3": 11.5, "largest_move_of_the_host_A": 0.15, "guest_Bader_charge_e": 1.37, "segregation_energy_eV": 0.02}}, {"form": "in place of Cu, 2.8 Å from the plane (the roomiest site)", "such_places_per_nm2": 4.52, "r²SCAN": {"site_without_the_guest": {"neighbours": "12 Cu at a mean 2.54 Å", "Voronoi_volume_A3": 11.5}, "guest_to_neighbours_A": {"Cu": [2.58, 2.58, 2.58, 2.59, 2.59, 2.6, 2.6, 2.6, 2.61, 2.63, 2.63, 2.63]}, "guest_Voronoi_volume_A3": 12.4, "largest_move_of_the_host_A": 0.09, "guest_Bader_charge_e": 1.13, "segregation_energy_eV": 0.03}}], "lowest_form": {"segregation_energy_eV": {"r²SCAN": -2.95, "PBEsol": -2.91, "RPBE": -2.97}, "agreement": "The methods agree on the sign. In r²SCAN, PBEsol and RPBE the interface binds the guest. They span 0.06 eV, or 2% of the largest."}, "cohesion": {"method": "The cell is parted between its two materials by 13 Å of vacuum, with a dipole correction, and relaxed. The change in the work of separation is the guest's energy on the faces less that in its lowest form at the interface (Rice and Wang's measure), so a positive one strengthens it and a negative one embrittles it. This is ideal brittle parting, with no plasticity, and it matters only as far as the guest gathers there. r²SCAN relaxed 4 of the potential's forms on the faces. The two materials stay joined at the cell's second interface.", "lab_check": "This sort missed its lab check, of the sign of a guest's effect on adhesion. With the guest in the lowest form that counted on either face, r²SCAN (in some cases r²SCAN+rVV10) had the right sign in 12 of 13 cases where it lowers a measured adhesion, and in 6 of 11 where it raises one (3 of 11 before we found values on oxides' faces unsound, and stopped counting them). With the guest kept on the wire's face those were 9 of 13 and 9 of 11. Most of the measurements are loose, and a bare face can be far more reactive than a real one.", "doubts": ["Some of these results are doubtful; see the notes after them."], "with_the_guest_on_the_face_of_the_wire": {"form": "in place of Cu, 1.9 Å beneath the outermost plane of the face of Cu", "r²SCAN": {"site_without_the_guest": {"neighbours": "12 Cu at a mean 2.52 Å", "Voronoi_volume_A3": 11.3}, "guest_to_neighbours_A": {"Cu": [2.56, 2.56, 2.56, 2.59, 2.59, 2.59, 2.59, 2.59, 2.59, 2.68, 2.68, 2.68]}, "guest_Voronoi_volume_A3": 12.4, "largest_move_of_the_host_A": 0.21, "guest_Bader_charge_e": 1.13, "change_in_work_function_eV": -0.02, "segregation_energy_eV": -0.04}, "change_in_work_of_separation_eV_per_guest": {"r²SCAN": 2.91, "PBEsol": 2.87, "RPBE": 2.95}, "at_this_coverage": {"r²SCAN": {"J_m2": 0.7, "percent_of_the_clean_work": 29.5}}, "agreement": "The methods agree on the sign. In r²SCAN, PBEsol and RPBE it raises the work of this parting, which isn't the easiest. They span 0.08 eV, or 3% of the largest."}, "with_the_guest_on_the_face_of_the_other_material": {"form": "added, 1.1 Å beyond the outermost plane of the face of TaN", "r²SCAN": {"guest_to_neighbours_A": {"N": [1.92, 1.92, 1.92]}, "largest_move_of_the_host_A": 0.18, "guest_Bader_charge_e": 1.9, "change_in_work_function_eV": -2.47, "segregation_energy_eV": -3.87}, "change_in_work_of_separation_eV_per_guest": {"r²SCAN": -0.92, "PBEsol": -0.79, "RPBE": -0.2}, "at_this_coverage": {"r²SCAN": {"J_m2": -0.22, "percent_of_the_clean_work": -9.3}}, "agreement": "The methods agree on the sign. In r²SCAN, PBEsol and RPBE it lowers the work of separation of the interface. They span 0.72 eV, or 78% of the largest."}, "notes_on_the_results": {"doubts": ["So its faces are metastable, and the value of a guest that disturbs them is unsure by up to about 1.1 eV."]}}, "structure": {"about": "The lowest form at the interface, relaxed in r²SCAN, in Å, from the guest outwards. The interface is normal to z.", "cell": [[7.585, 4.379, 0.0], [-7.585, 4.379, 0.0], [0.0, 0.0, 23.935]], "atoms": "Nb 0.00 0.00 0.00; N 1.62 0.09 1.16; N -0.91 -1.37 1.14; N -0.89 1.53 1.12; Cu -1.23 2.15 -0.71; Cu -2.59 -0.10 -0.64; Cu -1.22 -2.33 -0.60; Cu 2.64 -0.10 -0.58; Cu 1.39 2.22 -0.65; Cu 1.38 -2.37 -0.65; Cu -1.16 0.52 -2.58; Ta 0.76 -1.36 2.46; Cu 1.35 0.56 -2.55; Ta 0.76 1.59 2.41; Ta -1.79 0.12 2.41; Cu 0.11 -1.63 -2.57; N 1.59 -2.79 1.20; N 1.59 3.04 1.14; N -3.46 0.12 1.14; Cu 0.11 2.73 -2.65; Cu -2.41 -1.64 -2.63; Cu 2.62 -1.63 -2.63; Ta 3.29 0.12 2.41; Ta -1.78 -2.81 2.40; N 1.59 0.13 3.89; N -0.94 -1.33 3.89; Ta -1.77 3.04 2.38; N -0.94 1.58 3.87; Cu -3.73 2.11 -0.58; Cu 0.07 4.29 -0.53; Cu 3.90 2.02 -0.64; N 4.12 -1.33 1.14; Cu -2.45 2.74 -2.65; N 4.13 1.58 1.19; Cu -3.73 0.57 -2.62; Cu 2.68 2.73 -2.64; Cu 3.92 0.52 -2.59; Cu 0.15 1.19 -4.65; Cu -1.11 -1.00 -4.66; Cu 1.40 -0.99 -4.66; Cu -4.96 -0.12 -0.38; N 1.59 -2.80 3.88; Ta -4.30 -1.34 2.36; Ta -4.29 1.59 2.36; Cu 5.15 -0.14 -0.35; N 1.59 3.05 3.87; N -3.47 0.13 3.86; Cu -2.38 1.19 -4.67; Cu 2.67 1.18 -4.65; Ta 0.74 -1.32 5.31; Ta 0.74 1.60 5.30; Ta -1.79 0.14 5.29; Cu 0.14 -3.19 -4.63; N 4.12 -1.33 3.87; N 4.11 1.59 3.87; Cu -1.12 3.39 -4.68; Cu 1.42 3.38 -4.67; Cu -3.64 -0.99 -4.68; Cu 3.93 -0.99 -4.68; Ta 3.27 0.14 5.29; Ta -1.79 -2.78 5.29; Ta -1.79 3.06 5.29; Cu 0.18 -0.34 -6.72; Cu -6.20 0.50 -2.58; N 6.65 0.12 1.14; Cu -4.92 1.20 -4.67; N 1.58 0.15 6.71; N -0.95 -1.31 6.71; Cu 6.42 0.52 -2.56; Ta -4.32 -1.32 5.29; N -0.95 1.61 6.70; Ta -4.32 1.60 5.29; Cu -1.08 1.85 -6.72; Cu 5.20 1.19 -4.65; Cu 1.45 1.85 -6.71; Cu -2.34 -0.34 -6.71; Ta -6.84 0.12 2.37; Cu 2.71 -0.34 -6.71; Cu -1.08 -2.53 -6.70; Cu 1.44 -2.53 -6.72; N 1.58 -2.78 6.71; N 1.58 3.07 6.71; N -3.48 0.15 6.71; N 6.64 0.13 3.87; Cu 0.18 4.04 -6.71; Cu -3.61 1.85 -6.72; N 4.10 -1.31 6.71; N 4.10 1.61 6.70; Cu 3.98 1.85 -6.72; Cu -4.87 -0.34 -6.72; Ta 0.72 -1.30 8.20; Ta 0.73 1.62 8.20; Ta -1.81 0.16 8.20; Cu 5.24 -0.34 -6.72; Ta -6.85 0.14 5.29; Ta 3.25 0.16 8.20; Ta -1.80 -2.76 8.20; Cu -1.05 0.31 -8.77; Cu 1.49 0.31 -8.75; Ta -1.81 3.08 8.20; Cu 0.21 -1.87 -8.78; Cu 0.23 2.51 -8.77; Cu -2.30 -1.88 -8.77; Ta -4.34 -1.29 8.20; Cu 2.75 -1.87 -8.77; Ta -4.33 1.62 8.20; Cu -2.31 2.51 -8.78; N 6.63 0.15 6.71; Cu -3.57 0.31 -8.75; N -0.96 1.62 9.34; Cu 2.74 2.51 -8.78; N -0.96 -1.30 9.45; N 1.57 0.16 9.46; Cu 4.01 0.31 -8.77; N 1.57 -2.76 9.34; N 1.57 3.08 9.45; N -3.49 0.16 9.46; N 4.09 1.62 9.34; N 4.09 -1.30 9.45; Cu -6.10 0.31 -8.77; Ta -6.86 0.16 8.20; Cu 0.27 0.95 -10.79; Cu 6.54 0.31 -8.75; Cu -1.00 -1.22 -10.87; Cu 1.54 -1.21 -10.82; Cu 0.33 -0.62 11.01; Cu -2.29 0.97 -10.81; Cu 2.76 0.97 -10.81; Cu 1.51 1.62 11.01; Cu -2.20 -0.52 11.01; Cu -0.99 3.17 -10.82; Cu 0.24 -3.41 -10.81; Cu -0.96 1.62 11.22; Cu 2.86 -0.52 11.01; Cu -1.02 -2.76 11.01; Cu 1.52 3.16 -10.87; Cu -3.52 -1.21 -10.81; N 6.62 0.16 9.46; Cu 1.57 -2.76 11.22; Cu 4.05 -1.22 -10.87; Cu 0.33 3.86 11.01; Cu -3.55 1.62 11.01; Cu -4.79 0.95 -10.79; Cu -4.73 -0.62 11.01; Cu 4.09 1.62 11.22; Cu 5.32 0.94 -10.79; Cu 5.38 -0.62 11.01"}, "notes_on_the_results": {"doubts": ["A form that counts at the interface moves three or more of the host's atoms by over 0.6 Å in this narrow cell, so its energy may depend on the coverage. ", "In its lowest form at the interface the two sides have sheared by 0.4 Å, which one atom couldn't do to a wide interface, so its energy depends on the cell's coverage."]}, "run_times": ["relaxations with the learned potential PET-MAD, which propose the guest's sites, 3 runs (108 to 147 atoms): 105 to 335 s each on 16 vCPUs (AMD EPYC, Intel Xeon).", "r²SCAN relaxation, 5 runs (108 to 147 atoms): 95 to 3,341 s each on 8 vCPUs (AMD EPYC, Intel Xeon).", "r²SCAN relaxation, in which at least one calculation stopped for want of memory, 2 runs: 234 to 355 s each on 8 vCPUs (AMD EPYC).", "r²SCAN relaxation, 3 runs (109 to 147 atoms): 261 to 2,163 s each on 16 vCPUs (AMD EPYC, Intel Xeon).", "r²SCAN single point, with a search for lower electronic states, in the DFT code, 2 runs (108 to 147 atoms): 36 to 69 s each on one H200.", "r²SCAN single point, with a search for lower electronic states, in the DFT code, 8 runs (108 to 148 atoms): 30 to 184 s each on one H100.", "PBEsol stresses of the perfect crystal, for its lattice, in the DFT code (1 atoms): 4 s on 16 vCPUs (AMD EPYC).", "PBEsol single point, with a search for lower electronic states, in the DFT code (108 atoms): 1,227 s on 16 vCPUs (Intel Xeon).", "PBEsol single point, with a search for lower electronic states, in the DFT code, 3 runs (108 to 147 atoms): 22 to 58 s each on one H200.", "RPBE stresses of the perfect crystal, for its lattice, in the DFT code (1 atoms): 5 s on 16 vCPUs (AMD EPYC).", "RPBE single point, with a search for lower electronic states, in the DFT code (108 atoms): 786 s on 16 vCPUs (Intel Xeon).", "RPBE single point, with a search for lower electronic states, in the DFT code, 5 runs (108 to 148 atoms): 30 to 122 s each on one H100.", "r²SCAN relaxation, in which at least one calculation stopped for want of memory: 1,082 s on 16 vCPUs (Intel Xeon).", "r²SCAN relaxation (147 atoms): 750 s on 32 vCPUs (Intel Xeon).", "PBEsol single point, with a search for lower electronic states, in the DFT code, 4 runs (147 to 148 atoms): 43 to 48 s each on one H100.", "RPBE single point, with a search for lower electronic states, in the DFT code, 2 runs (147 atoms): 35 to 98 s each on one H200.", "r²SCAN relaxation (147 atoms): 21 s on one H200.", "r²SCAN relaxation, 5 runs (147 to 148 atoms): 22 to 53 s each on one H100."]}